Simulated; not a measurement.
{"formula": "FeS2", "space_group": "Pa-3", "property": "the gap and the moments in a hybrid functional", "method": {"name": "a hybrid functional, starting from the crystal as relaxed in r²SCAN", "program": "dft", "settings": {"hybrid": "B3LYP"}, "run_in": "B3LYP", "as_run": ["The DFT code calculated the crystal as relaxed in r²SCAN, with no atom moved, in B3LYP, which has 20% exact exchange at every range, with parameters fitted to molecules."], "in_general": "Bands and any moments are made self-consistent in the hybrid from the ground state's magnetic order, with atoms held and without spin–orbit coupling. The less a crystal screens, the more exact exchange it needs. In our tests against 125 nonmagnetic solids' measured gaps, HSE06 was mostly nearer where PBE0 gave under 5 eV, which averaged 0.5 too wide. PBE0 was nearer above. Beyond 6.5 eV both fell short. The DFT code gives the levels and the moments, and our own scripts find the band edges among them.", "caveats": ["If this gap lies between the filled and the empty d levels of Fe, a hybrid may overstate it, since in pyrite HSE06 sets such levels over 1 eV farther apart than GW does (Zhang and Jiang, 2021, Front. Chem. 9, 747972)."]}, "notes": ["The DFT code calculated the crystal as relaxed in r²SCAN, with no atom moved, in B3LYP, which has 20% exact exchange at every range, with parameters fitted to molecules."], "structure": {"cell": {"a": 5.403}, "sites": [["Fe", "4a", 0, 0, 0], ["S", "8c", 0.385, 0.385, 0.385]], "relaxed_in": "r²SCAN", "starting_structure": "a measured one from the Crystallography Open Database"}, "values": {"band_gap_by_B3LYP_in_eV": 2.64}, "notes_on_the_results": {"notes": ["Band gap (B3LYP): 2.64 eV, direct, at Γ. If this gap lies between the filled and the empty d levels of Fe, a hybrid may overstate it, since in pyrite HSE06 sets such levels over 1 eV farther apart than GW does (Zhang and Jiang, 2021, Front. Chem. 9, 747972). r²SCAN's own gap is 0.91 eV, from a point near k = (0.45, 0, 0) to Γ, and its least direct gap is 0.99 eV. Here k is in the reciprocal axes of the conventional cell."]}, "run_times": {"this_calculation": ["B3LYP single point (12 atoms, 5×5×5 k-mesh): 16 s on 16 vCPUs (Intel Xeon).", "B3LYP single point with band energies (12 atoms, 5×5×5 k-mesh, bands at 4 k-points): 38 s on 16 vCPUs (AMD EPYC).", "Together these used 14 vCPU-minutes."]}}